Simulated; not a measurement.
{"formula": "Ga4TeSe3", "space_group": "P6_3mc", "property": "refractive index and optical absorption", "method": {"name": "r²SCAN+rVV10 by independent particles, moved to HSE06's gap, without excitons, local fields, phonons or spin–orbit coupling", "program": "dft", "known_error": "In our tests on 54 crystals with direct gaps over 1.2 eV, it missed the refractive index measured below the gap by 3% on average, while Abbe numbers were about a quarter too high, and absorption near the edge was often only half the measured."}, "notes": ["Local fields would lower the index and the absorption most for light polarised perpendicular to its layers. In our tests on four layered semiconductors, that index less the one within the layers was 0.2 to 0.6 too high, so a large birefringence may be half the real one, and a small one many times too small or of the wrong sign. If p, d or f levels of Te form a band edge, spin–orbit coupling mixes them, which can shrink the spread between polarisations.", "The onsets share the error of HSE06's gap. In our tests on 150 semiconductors to which it gave 1 to 4 eV, HSE06 missed the measured gap by 0.3 eV on average, and was up to about 1 eV too narrow in ionic ones.", "The remaining notes are on the crystal's structure and ground state.", "Without spin–orbit coupling, a narrow gap in r²SCAN+rVV10 of a compound of Sb, Te, Hg or Tl can be too wide as well as too narrow.", "With spin–orbit coupling a gap in r²SCAN+rVV10 is usually too narrow, so it needn't be nearer the real one than the gap without."], "caution": "Some of these results are doubtful; see the notes after them.", "values": {"refractive_index_at_long_wavelengths": 2.78, "electronic_permittivity": 7.72, "refractive_index_at_589_nm": 3.01, "refractive_index_at_589_nm_by_polarisation": {"across c": 3.04, "along c": 2.95}, "birefringence_at_long_wavelengths": 0.056, "birefringence_at_589_nm": 0.087, "abbe_number": null, "onset_of_direct_absorption_at_1_per_μm_eV": 1.6, "onset_above_band_gap_eV": 0.17, "onset_of_direct_absorption_at_10_per_μm_eV": 3.34, "direct_absorption_at_589_nm_per_μm": 1.6, "efficiency_of_an_ideal_solar_cell_0.5_μm_thick_by_direct_absorption_percent": 24.2}, "structure": {"cell": {"a": 3.839, "c": 32.535}, "sites": [["Ga", "2a", 0, 0, 0], ["Ga", "2a", 0, 0, 0.0748], ["Ga", "2b", "1/3", "2/3", 0.2433], ["Ga", "2b", "1/3", "2/3", 0.3178], ["Te", "2a", 0, 0, 0.3596], ["Se", "2a", 0, 0, 0.2088], ["Se", "2b", "1/3", "2/3", 0.4655], ["Se", "2b", "1/3", "2/3", 0.6091]], "relaxed_in": "r²SCAN+rVV10", "starting_structure": "a calculated one, made by putting other elements into a structure from the Materials Project or the Crystallography Open Database and relaxing it with the learned potential PET-OMat"}, "ground_state": {"method": "r²SCAN+rVV10", "program": "dft", "energy_above_hull_meV_per_atom": 25, "magnetic_order": "none"}, "notes_on_the_results": {"notes": ["Every transition is moved up by 0.39 eV, which makes the least direct gap 1.44 eV, as in HSE06. That is also its band gap.", "The transition across r²SCAN+rVV10's least direct gap, at Γ, is allowed: its Kane energy 2|p|²/m is 2.42 eV, as a mean over polarisations (0.00 across c and 7.3 along c).", "Some polarisation reaches 1 per μm at 1.46 eV, and at 2.90 eV all of them do, a spread of 1.44 eV. By axis, it is first reached at 2.90 eV across c and 1.46 eV along c.", "Up to 8 eV, the mean ε₂, smoothed by 0.1 eV, has a peak of 16 at 5.1 eV.", "Light of 589 nm lies above the direct gap, so the index there is the real part of a complex one, which we haven't tested and which can change fast with the wavelength. The mean index rises by 0.1770 from 656 to 486 nm, for an Abbe number of 11.4, which doesn't count, since the crystal absorbs at or near those wavelengths.", "Sunlight (AM1.5G) offers 31.3 mA/cm² above the band gap of 1.44 eV, of which a film 500 nm thick on a mirror, with no reflection at its front, absorbs 23.2. With only the radiative loss of a perfect absorber with that gap, a film's efficiency would be 24.2%.", "Spin–orbit coupling, which is left out, narrows the least direct gap by 0.25 eV, and may move the onsets by as much. The absorption at 589 nm could then be much stronger."]}, "run_times": {"this_property": ["HSE06 single point with band energies (16 atoms, 49 k-points, bands at 4 k-points): 1.9 min on 16 vCPUs (AMD EPYC).", "r²SCAN+rVV10 single point with independent-particle optics (16 atoms, 64 k-points, 191 bands, k·p interpolation between the k-points): 81 s on 4 vCPUs (AMD EPYC).", "r²SCAN+rVV10 single point with independent-particle optics (16 atoms, 64 k-points, 1 k-point for the optics, 25 empty bands): 50 s on 4 vCPUs (AMD EPYC).", "Together these used 38 vCPU-minutes."]}}